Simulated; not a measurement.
{"formula": "Mn2ZnAs2", "space_group": "P-3m1", "property": "magnetic order and moments", "units": {"net spin moment": "μB per formula unit", "spin moment of Mn": "μB"}, "notes": ["An atom's calculated moment is the spin within a sphere whose radius is about 0.4 of its shortest bond. That isn't what is measured: in an ionic crystal it leaves out part of the ion's spin, a tenth in one test. So no difference from a measured moment is worked out.", "A ground state's magnetic order is among collinear orders.", "A ground state's net spin moment is of the spins alone.", "A ground state's spin moment of Mn is of the spin within an atomic sphere.", "A hybrid's magnetic order is among a few collinear orders from r²SCAN's search.", "The starting structure is a calculated one from the Materials Project, with 5 atoms in the primitive cell.", "This follows a structure of 1991, with all the Zn in octahedra. The real crystal may have Zn and Mn mixed.", "The ground states with a U are in PBE+U (U = 3.9 eV on Mn).", "Each ground state has the lowest of a few collinear magnetic orders, which needn't be the real crystal's.", "A method without structure_from relaxed the crystal itself. Its time sums all of its runs on this crystal, with any search of magnetic orders. A method with structure_from starts from that ground state, whose runs its time leaves out, and so does one with relaxed_again_from, which then relaxes the crystal by its own method. Runs on elements and free atoms, which many crystals share, are mostly left out too. Machines differ, so like runs' times can differ severalfold. K-points are counted before symmetry."], "calculated": {"the local density approximation": [{"method": "LDA", "program": "our DFT code", "qualified_as": {"magnetic order": "its energy against the other sort of order wasn't established", "net spin moment": "in its own antiferromagnetic order"}, "caution": "Some of these results are doubtful; see the notes after them.", "values": {"magnetic order": "antiferromagnetic", "net spin moment": 0.0, "spin moment of Mn": 0.4}, "vCPU_hours": 1.3, "longest_run": "Our DFT code, LDA relaxation (5 atoms, 576 k-points, spin-polarised, 12 steps): 69 s on 4 vCPUs (Intel Xeon)", "notes_on_the_results": {"notes": ["Its relaxation moved far from the starting structure, so its bonding may differ from the real crystal's."]}}], "GGAs": [{"method": "AM05", "program": "VASP 6.6.1", "qualified_as": {"net spin moment": "in its own antiferromagnetic order"}, "values": {"magnetic order": "antiferromagnetic", "net spin moment": 0.0, "spin moment of Mn": 2.8}}, {"method": "BLYP", "program": "our DFT code", "qualified_as": {"magnetic order": "its energy against the other sort of order wasn't established", "net spin moment": "in its own antiferromagnetic order"}, "values": {"magnetic order": "antiferromagnetic", "net spin moment": 0.0, "spin moment of Mn": 3.68}, "vCPU_hours": 2.5, "longest_run": "Our DFT code, BLYP single point with band energies (5 atoms, 768 k-points, bands at 21 k-points, spin-polarised): 60 s on 4 vCPUs (Intel Xeon)"}, {"method": "PBE", "program": "VASP 6.6.1", "qualified_as": {"net spin moment": "in its own antiferromagnetic order"}, "values": {"magnetic order": "antiferromagnetic", "net spin moment": 0.0, "spin moment of Mn": 3.3}}, {"method": "PBE", "program": "our DFT code", "qualified_as": {"net spin moment": "in its own antiferromagnetic order"}, "values": {"magnetic order": "antiferromagnetic", "net spin moment": 0.0, "spin moment of Mn": 3.29}, "vCPU_hours": 0.71, "longest_run": "Our DFT code, PBE relaxation (5 atoms, 450 k-points, spin-polarised, 7 steps): 32 s on 4 vCPUs (Intel Xeon)"}, {"method": "PBEsol", "program": "our DFT code", "qualified_as": {"net spin moment": "in its own antiferromagnetic order"}, "values": {"magnetic order": "antiferromagnetic", "net spin moment": 0.0, "spin moment of Mn": 2.85}, "vCPU_hours": 0.59, "longest_run": "Our DFT code, PBEsol relaxation (5 atoms, 576 k-points, spin-polarised, 8 steps): 29 s on 4 vCPUs (AMD EPYC)"}, {"method": "PBEsol", "program": "VASP 6.6.1", "qualified_as": {"net spin moment": "in its own antiferromagnetic order"}, "values": {"magnetic order": "antiferromagnetic", "net spin moment": 0.0, "spin moment of Mn": 2.8}}, {"method": "revPBE", "program": "our DFT code", "qualified_as": {"net spin moment": "in its own antiferromagnetic order"}, "values": {"magnetic order": "antiferromagnetic", "net spin moment": 0.0, "spin moment of Mn": 3.08}, "vCPU_hours": 5.1, "longest_run": "Our DFT code, revPBE relaxation (20 atoms, 120 k-points, spin-polarised, 8 steps): 2.4 min on 16 vCPUs (AMD EPYC)", "notes_on_the_results": {"notes": ["Its relaxed structure has space group R-3m."]}}, {"method": "RPBE", "program": "our DFT code", "qualified_as": {"net spin moment": "in its own antiferromagnetic order"}, "values": {"magnetic order": "antiferromagnetic", "net spin moment": 0.0, "spin moment of Mn": 3.39}, "vCPU_hours": 2.8, "longest_run": "Our DFT code, RPBE relaxation (20 atoms, 120 k-points, spin-polarised, 8 steps): 72 s on 16 vCPUs (AMD EPYC)"}], "GGAs with dispersion forces": [{"method": "BEEF-vdW", "program": "VASP 6.6.1", "qualified_as": {"net spin moment": "in its own antiferromagnetic order"}, "values": {"magnetic order": "antiferromagnetic", "net spin moment": 0.0, "spin moment of Mn": 3.47}}, {"method": "optB86b-vdW", "program": "VASP 6.6.1", "qualified_as": {"net spin moment": "in its own antiferromagnetic order"}, "values": {"magnetic order": "antiferromagnetic", "net spin moment": 0.0, "spin moment of Mn": 3.15}}, {"method": "optB88-vdW", "program": "VASP 6.6.1", "qualified_as": {"net spin moment": "in its own antiferromagnetic order"}, "values": {"magnetic order": "antiferromagnetic", "net spin moment": 0.0, "spin moment of Mn": 3.22}}, {"method": "PBE+D3", "program": "our DFT code", "qualified_as": {"magnetic order": "its energy against the other sort of order wasn't established", "net spin moment": "in its own antiferromagnetic order"}, "values": {"magnetic order": "antiferromagnetic", "net spin moment": 0.0, "spin moment of Mn": 1.08}, "vCPU_hours": 1.7, "longest_run": "Our DFT code, PBE+D3 single point (20 atoms, 384 k-points, spin-polarised): 53 s on 16 vCPUs (Intel Xeon)"}, {"method": "rev-vdW-DF2", "program": "VASP 6.6.1", "qualified_as": {"net spin moment": "in its own antiferromagnetic order"}, "values": {"magnetic order": "antiferromagnetic", "net spin moment": 0.0, "spin moment of Mn": 3.12}}, {"method": "revPBE+D3", "program": "our DFT code", "qualified_as": {"net spin moment": "in its own antiferromagnetic order"}, "caution": "Some of these results are doubtful; see the notes after them.", "values": {"magnetic order": "antiferromagnetic", "net spin moment": 0.0, "spin moment of Mn": 3.37}, "vCPU_hours": 2.3, "longest_run": "Our DFT code, revPBE+D3 relaxation (20 atoms, 120 k-points, spin-polarised, 9 steps): 39 s on 16 vCPUs (AMD EPYC)", "notes_on_the_results": {"notes": ["D3's coefficients change steeply with this crystal's size, which may have given it a false cell, energy, modulus or magnetic order."]}}, {"method": "rVV10", "program": "VASP 6.6.1", "qualified_as": {"net spin moment": "in its own antiferromagnetic order"}, "values": {"magnetic order": "antiferromagnetic", "net spin moment": 0.0, "spin moment of Mn": 3.05}}, {"method": "vdW-DF-cx", "program": "VASP 6.6.1", "qualified_as": {"net spin moment": "in its own antiferromagnetic order"}, "values": {"magnetic order": "antiferromagnetic", "net spin moment": 0.0, "spin moment of Mn": 3.08}}, {"method": "vdW-DF2", "program": "VASP 6.6.1", "qualified_as": {"magnetic order": "undecided", "net spin moment": "in its own antiferromagnetic order"}, "caution": "Some of these results are doubtful; see the notes after them.", "values": {"magnetic order": "antiferromagnetic", "net spin moment": 0.0, "spin moment of Mn": 3.15}, "notes_on_the_results": {"notes": ["Its relaxation moved far from the starting structure, so its bonding may differ from the real crystal's."]}}, {"method": "vdW-DF3-opt2", "program": "VASP 6.6.1", "qualified_as": {"net spin moment": "in its own antiferromagnetic order"}, "values": {"magnetic order": "antiferromagnetic", "net spin moment": 0.0, "spin moment of Mn": 3.06}}], "meta-GGAs": [{"method": "LAK", "program": "VASP 6.6.1", "qualified_as": {"net spin moment": "in its own antiferromagnetic order"}, "values": {"magnetic order": "antiferromagnetic", "net spin moment": 0.0, "spin moment of Mn": 4.22}}, {"method": "MS2", "program": "VASP 6.6.1", "qualified_as": {"magnetic order": "its energy against the other sort of order wasn't established", "net spin moment": "in its own antiferromagnetic order"}, "values": {"magnetic order": "antiferromagnetic", "net spin moment": 0.0, "spin moment of Mn": 3.7}}, {"method": "revTPSS", "program": "VASP 6.6.1", "qualified_as": {"magnetic order": "undecided", "net spin moment": "in its own antiferromagnetic order"}, "values": {"magnetic order": "antiferromagnetic", "net spin moment": 0.0, "spin moment of Mn": 2.51}, "notes_on_the_results": {"notes": ["Its relaxed structure has space group C2/m, to within 0.1 Å.", "A start with parallel spins that is relaxed from this order's structure ends 35 meV per Mn below it, whether or not its spins stayed parallel, which leaves the order in doubt. So the larger difference holds a change of structure, and isn't counted as a coupling of the spins."]}}, {"method": "r²SCAN", "program": "our DFT code", "qualified_as": {"net spin moment": "in its own antiferromagnetic order"}, "values": {"magnetic order": "antiferromagnetic", "net spin moment": 0.0, "spin moment of Mn": 3.95}, "vCPU_hours": 4.5, "longest_run": "Our DFT code, r²SCAN single point with band energies (10 atoms, 225 k-points, bands at 196 k-points, spin-polarised): 93 s on 16 vCPUs (Intel Xeon)"}, {"method": "r²SCAN", "program": "VASP 6.6.1", "qualified_as": {"net spin moment": "in its own antiferromagnetic order"}, "values": {"magnetic order": "antiferromagnetic", "net spin moment": 0.0, "spin moment of Mn": 3.96}}, {"method": "r²SCAN+D3", "program": "our DFT code", "qualified_as": {"net spin moment": "in its own antiferromagnetic order"}, "notes": ["In our tests, without D3, r²SCAN made most magnetic metals' net moments too large, a few by over half. A weak moment can be several times too large, and even a large one may not be real."], "caution": "Some of these results are doubtful; see the notes after them.", "values": {"magnetic order": "antiferromagnetic", "net spin moment": 0.0, "spin moment of Mn": 3.96}, "vCPU_hours": 3.5, "longest_run": "Our DFT code, r²SCAN+D3 relaxation (20 atoms, 105 k-points, spin-polarised, 7 steps): 75 s on 16 vCPUs (AMD EPYC)", "notes_on_the_results": {"notes": ["D3's coefficients change steeply with this crystal's size, which may have given it a false cell, energy, modulus or magnetic order."]}}, {"method": "r²SCAN+D4", "program": "our DFT code", "qualified_as": {"net spin moment": "in its own antiferromagnetic order"}, "notes": ["In our tests, without D4, r²SCAN made most magnetic metals' net moments too large, a few by over half. A weak moment can be several times too large, and even a large one may not be real."], "values": {"magnetic order": "antiferromagnetic", "net spin moment": 0.0, "spin moment of Mn": 3.96}, "vCPU_hours": 4.0, "longest_run": "Our DFT code, r²SCAN+D4 relaxation (20 atoms, 105 k-points, spin-polarised, 8 steps): 2.8 min on 16 vCPUs (Intel Xeon)"}, {"method": "r²SCAN+rVV10", "program": "our DFT code", "qualified_as": {"net spin moment": "in its own antiferromagnetic order"}, "values": {"magnetic order": "antiferromagnetic", "net spin moment": 0.0, "spin moment of Mn": 3.92}, "vCPU_hours": 5.6, "longest_run": "Our DFT code, r²SCAN+rVV10 relaxation (20 atoms, 105 k-points, spin-polarised, 6 steps): 93 s on 16 vCPUs (AMD EPYC)"}, {"method": "SCAN", "program": "VASP 6.6.1", "qualified_as": {"net spin moment": "in its own antiferromagnetic order"}, "values": {"magnetic order": "antiferromagnetic", "net spin moment": 0.0, "spin moment of Mn": 3.62}, "notes_on_the_results": {"notes": ["Its relaxed structure has space group R-3m, to within 0.1 Å."]}}], "functionals with a Hubbard U": [{"method": "PBE+U", "program": "our DFT code", "qualified_as": {"net spin moment": "in its own antiferromagnetic order"}, "values": {"magnetic order": "antiferromagnetic", "net spin moment": 0.0, "spin moment of Mn": 4.35}, "vCPU_hours": 0.59, "longest_run": "Our DFT code, PBE+U single point with band energies (5 atoms, 972 k-points, bands at 886 k-points, spin-polarised): 36 s on 16 vCPUs (Intel Xeon)"}, {"method": "PBEsol with its own U and V", "program": "our DFT code", "structure_from": "r²SCAN", "calculation": "linear response for U and V", "magnetic_order_of_its_ground_state": "antiferromagnetic", "values": {"spin moment of Mn": 4.26}, "vCPU_hours": 0.6, "longest_run": "Our DFT code, PBEsol+U+V self-consistent Hubbard parameters by DFPT with ground states and bands (10 atoms, 9 k-points, 9-point q-mesh, spin-polarised): 2.3 min on 16 vCPUs (AMD EPYC)"}, {"method": "r²SCAN with its own U and V", "program": "our DFT code", "structure_from": "r²SCAN", "calculation": "linear response for U and V in r²SCAN", "magnetic_order_of_its_ground_state": "antiferromagnetic", "values": {"spin moment of Mn": 4.37}, "vCPU_hours": 31, "longest_run": "Our DFT code, r²SCAN+U+V self-consistent Hubbard parameters by finite-difference linear response in the cell and a supercell, with ground states and bands (80 atoms, 3 k-points, spin-polarised): 31 min on 60 vCPUs (AMD EPYC)"}], "hybrid functionals": [{"method": "B3LYP", "program": "our DFT code", "qualified_as": {"magnetic order": "its energy against the other sort of order wasn't established", "net spin moment": "in its own antiferromagnetic order"}, "values": {"magnetic order": "antiferromagnetic", "net spin moment": 0.0, "spin moment of Mn": 4.18}, "vCPU_hours": 47, "longest_run": "Our DFT code, B3LYP relaxation (20 atoms, 16 k-points, spin-polarised, 22 steps): 1.8 h on 16 vCPUs (AMD EPYC)"}, {"method": "HSE06", "program": "our DFT code", "qualified_as": {"magnetic order": "its energy against the other sort of order wasn't established", "net spin moment": "in its own antiferromagnetic order"}, "values": {"magnetic order": "antiferromagnetic", "net spin moment": 0.0, "spin moment of Mn": 4.25}, "vCPU_hours": 16, "longest_run": "Our DFT code, HSE06 relaxation (20 atoms, 16 k-points, spin-polarised, 7 steps): 23 min on 16 vCPUs (AMD EPYC)"}, {"method": "HSE06+D3", "program": "our DFT code", "qualified_as": {"magnetic order": "its energy against the other sort of order wasn't established", "net spin moment": "in its own antiferromagnetic order"}, "caution": "Some of these results are doubtful; see the notes after them.", "values": {"magnetic order": "antiferromagnetic", "net spin moment": 0.0, "spin moment of Mn": 4.16}, "vCPU_hours": 18, "longest_run": "Our DFT code, HSE06+D3 relaxation (20 atoms, 16 k-points, spin-polarised, 8 steps): 25 min on 16 vCPUs (AMD EPYC)", "notes_on_the_results": {"notes": ["D3's coefficients change steeply with this crystal's size, which may have given it a false cell, energy, modulus or magnetic order."]}}, {"method": "HSEsol", "program": "our DFT code", "qualified_as": {"magnetic order": "its energy against the other sort of order wasn't established", "net spin moment": "in its own antiferromagnetic order"}, "values": {"magnetic order": "antiferromagnetic", "net spin moment": 0.0, "spin moment of Mn": 4.18}, "vCPU_hours": 23, "longest_run": "Our DFT code, HSEsol relaxation (20 atoms, 16 k-points, spin-polarised, 7 steps): 38 min on 16 vCPUs (Intel Xeon)"}, {"method": "PBE0", "program": "our DFT code", "qualified_as": {"magnetic order": "its energy against the other sort of order wasn't established", "net spin moment": "in its own antiferromagnetic order"}, "values": {"magnetic order": "antiferromagnetic", "net spin moment": 0.0, "spin moment of Mn": 4.25}, "vCPU_hours": 25, "longest_run": "Our DFT code, PBE0 relaxation (20 atoms, 16 k-points, spin-polarised, 7 steps): 38 min on 16 vCPUs (AMD EPYC)"}, {"method": "r²SCAN0", "program": "our DFT code", "qualified_as": {"magnetic order": "its energy against the other sort of order wasn't established", "net spin moment": "in its own antiferromagnetic order"}, "values": {"magnetic order": "antiferromagnetic", "net spin moment": 0.0, "spin moment of Mn": 4.35}, "vCPU_hours": 34, "longest_run": "Our DFT code, r²SCAN0 relaxation (20 atoms, 16 k-points, spin-polarised, 8 steps): 73 min on 16 vCPUs (Intel Xeon)"}, {"method": "r²SCANh", "program": "our DFT code", "qualified_as": {"magnetic order": "its energy against the other sort of order wasn't established", "net spin moment": "in its own antiferromagnetic order"}, "values": {"magnetic order": "antiferromagnetic", "net spin moment": 0.0, "spin moment of Mn": 4.17}, "vCPU_hours": 21, "longest_run": "Our DFT code, r²SCANh relaxation (20 atoms, 16 k-points, spin-polarised, 7 steps): 34 min on 16 vCPUs (AMD EPYC)"}]}, "without_a_value": [{"methods": ["r²SCAN-L in VASP"], "why": "Our set-up doesn't run it."}, {"methods": ["OFR2 in VASP"], "why": "It gave no result. The electrons settled in another state when the bands were calculated."}], "notes_on_the_results": {"notes_on_several_methods": [{"methods": ["BLYP", "PBE+D3", "revPBE+D3", "LAK", "r²SCAN in ABINIT 10.8.3"], "note": "Its relaxed structure has space group C2/m."}, {"methods": ["RPBE", "BEEF-vdW", "r²SCAN+D3", "r²SCAN+D4"], "note": "Its relaxed structure has space group P2/c."}, {"methods": ["MS2", "r²SCAN in our DFT code", "r²SCAN in VASP 6.6.1", "r²SCAN+rVV10", "PBEsol with its own U and V", "r²SCAN with its own U and V", "B3LYP", "HSE06", "HSE06+D3", "HSEsol", "PBE0", "r²SCAN0", "r²SCANh"], "note": "Its relaxed structure has space group C2."}]}}